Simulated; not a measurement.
{"formula": "Ca3Si2N2", "space_group": "P2_1/m", "property": "band gap", "method": {"name": "HSE06, without phonons or spin–orbit coupling", "program": "dft", "known_error": "In our tests HSE06 closed several narrow gaps, of up to 0.3 eV, and an optical one of 0.75 eV. A zero can also be false where the real crystal has a lower symmetry."}, "notes": ["The calculation keeps the crystal's symmetry, so it could miss a gap that needs orbitals or charges to order, or atoms to pair."], "structure": {"cell": {"a": 8.435, "b": 3.665, "c": 9.059, "beta": 112.24}, "sites": [["Ca", "2e", 0.0243, 0.25, 0.1712], ["Ca", "2e", 0.6152, 0.25, 0.8544], ["Ca", "2e", 0.8177, 0.25, 0.4425], ["Si", "2e", 0.2507, 0.25, 0.8476], ["Si", "2e", 0.4157, 0.25, 0.4449], ["N", "2e", 0.0691, 0.25, 0.6742], ["N", "2e", 0.1868, 0.25, 0.0082]], "relaxed_in": "r²SCAN", "starting_structure": "a guess, made by putting other elements into a known structure and scaling its cell"}, "values": {"band_gap_eV": 0.0}, "ground_state": {"method": "r²SCAN", "program": "dft", "energy_above_hull_meV_per_atom": 87, "band_gap_eV": 0.0, "magnetic_order": "none"}, "run_times": {"this_property": ["HSE06 single point with band energies (14 atoms, 70 k-points, bands at 13 k-points): 31 s on 16 vCPUs (AMD EPYC)."]}}